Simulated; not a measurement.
{"formula": "Sc4S", "space_group": "R-3m", "property": "surface energy and work function", "of": {"face": "(1 0 -1 1)", "termination": "Sc, with Sc at 0.52 Å and S at 1.13 Å beneath it as cut"}, "method": {"name": "r²SCAN on a slab", "program": "dft", "known_error": "In our r²SCAN tests on four faces of Fe and Ni, work functions were 0.25 to 1.0 eV too low, and Fe's mean surface energy matched measurement; other magnets' are untested."}, "notes": ["The slab was started in the crystal's magnetic order, and no other was tried at the face.", "The surface stress is rough: in our test on one face of a metal, it went from 0.8 to 1.9 N/m with the mesh and the thickness.", "The moments are sizes, for each element's outermost atoms, however deep those lie. Each is within a sphere whose radius is about 0.4 of its atom's shortest bond, so a change in that bond at the face changes the value by that alone.", "The cut breaks 33.8 Sc–Sc (3.28 to 3.44 Å) and 5.2 Sc–S (2.55 Å) bonds per nm², for the two new faces together.", "The slab is bare and stoichiometric. A learned potential (PET-OMat) chose its cut and starting positions, from which r²SCAN relaxed it. A reconstruction may have been missed, and no other thickness was tried.", "The remaining notes are on the crystal's structure and ground state.", "r²SCAN can give a metal moments that are too large, or that the real one lacks, and can choose the wrong order."], "values": {"surface_energy_J_per_m2": 1.21, "work_function_eV": 2.98, "tensile_surface_stress_averaged_over_directions_N_per_m": 0.5, "outer_atoms_move_out_from_slab_middle_A": {"Sc": -0.26}, "moment_within_spheres_of_topmost_atoms_μB": {"Sc": 0.15}, "their_moment_within_spheres_in_the_crystal_μB": {"Sc": 0.13}}, "structure": {"cell": {"a": 3.438, "c": 33.465}, "sites": [["Sc", "6c", 0, 0, 0.2056], ["Sc", "6c", 0, 0, 0.381], ["S", "3a", 0, 0, 0]], "relaxed_in": "r²SCAN", "starting_structure": "a calculated one from the Alexandria database", "slab": {"atoms": 40, "thickness_A": 11.9, "surface_cell": {"a": 3.44, "b": 22.4, "gamma": 90.0}}}, "ground_state": {"method": "r²SCAN", "program": "dft", "energy_above_hull_meV_per_atom": 63, "magnetic_order": "antiferromagnetic"}, "run_times": {"this_property": ["The learned potential PET-OMat, first guess at the structure, which DFT may not use (10 atoms): 13 s on 4 vCPUs (AMD EPYC).", "The learned potential PET-OMat, screening and relaxations of candidate slabs, 3 runs (at most 96 atoms): from 25 s (1 face) to 2.0 min (13 faces) on 16 vCPUs, summing to 4.2 min.", "r²SCAN relaxation in a fixed cell, 4 runs (spin-polarised, cell with vacuum): from 11 s (10 atoms, 121 k-points, 4 steps) to 9.0 min (40 atoms, 22 k-points, 8 steps) on 16 vCPUs, summing to 14 min.", "r²SCAN single point, 6 runs (spin-polarised): from 19 s (10 atoms, 256 k-points, cell with vacuum) to 7.5 min (40 atoms, 48 k-points, cell with vacuum) on 16 vCPUs (AMD EPYC), summing to 14 min.", "Together these used 8.4 vCPU-hours.", "These runs were for 3 cuts of its faces together."]}}